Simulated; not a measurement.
{"formula": "Ca3CoRhO6", "space_group": "R-3c", "property": "relaxed structure and formation energy", "method": {"name": "r²SCAN", "program": "dft", "known_error": "On oxides and halides in our tests, it missed measured formation enthalpies by 0.07 eV per atom and volumes by 1% on average. Its competing phases and elements may have used any of our builds. Put on one zero, their energies agreed within 0.13 meV per atom in nine of ten, but about one magnetic run in fifty ended in another state."}, "notes": ["A learned potential took the relaxation's first steps, and DFT finished it. No distortion of lower symmetry was looked for, except any that an order of spins or orbitals brings, so the crystal may be unstable against one.", "The hull is built from a list of measured and predicted phases of these elements, in the same method. Most of those were relaxed by a learned potential and then loosely by DFT, which in a few left the potential's cell as it was.", "In our tests the cohesive energies of 22 transition metals missed by 0.4 eV per atom on average, and a compound carries its elements' errors in proportion.", "The calculation leaves out spin–orbit coupling, which is strong on Rh, and can change or remove the moments, and with them the order and any gap.", "r²SCAN can choose the wrong magnetic order, or give one to a crystal that really has none."], "caution": "Some of these results are doubtful; see the notes after them.", "values": {"formation_energy_eV_per_atom": -2.265, "energy_above_hull_meV_per_atom": 53, "cohesive_energy_eV_per_atom": 5.31, "band_gap_eV": 0.06, "gap_is_direct": false, "least_direct_gap_eV": 0.12, "density_g_per_cm3": 4.85, "volume_Å3_per_atom": 11.76, "magnetic_order": "ferromagnetic", "kind_of_order_is_decided_in_this_method": false, "net_moment_μB_per_formula_unit": 4.0, "dimensions_of_bonding": 3, "is_polar": false, "nearest_neighbours_Å": {"Rh–O": 2.0, "Co–O": 2.12, "Ca–O": 2.31}, "neighbours": {"Ca": "8 O at 2.31 to 2.60 Å", "Co": "6 O at 2.12 Å [CoO₆ trigonal prism]", "Rh": "6 O at 2.00 Å [RhO₆ octahedron, angles 86 to 94°]", "O": "1 Rh at 2.00 Å, 1 Co at 2.12 Å and 4 Ca at 2.31 to 2.60 Å"}, "shortest_distances_of_other_pairs_Å": {"Co–Rh": 2.66, "Ca–Rh": 3.05, "Ca–Co": 3.37, "Ca–Ca": 3.41}, "lowest_mixture_of_other_formulas": [{"formula": "CaO", "space_group": "Fm-3m", "share_of_atoms": 0.364, "formation_energy_eV_per_atom": -3.219, "structure_is_from": "the Materials Project"}, {"formula": "CaRh2O4", "space_group": "Pnma", "share_of_atoms": 0.318, "formation_energy_eV_per_atom": -1.662, "structure_is_from": "the Materials Project"}, {"formula": "CaCo2O4", "space_group": "Pmmn", "share_of_atoms": 0.318, "formation_energy_eV_per_atom": -1.942, "structure_is_from": "the Materials Project"}], "energy_above_that_mixture_meV_per_atom": 53}, "measured": ["The measured Weiss temperature is 150 K, from the high-temperature magnetic susceptibility (quoted by Burnus et al., arXiv:0803.0293, 2008).", "Measured: saturation moment per atom 0.3636 μB (in a saturating field, field-induced saturation magnetisation)."], "structure": {"cell": {"a": 9.174, "c": 10.652}, "sites": [["Ca", "18e", 0.367, 0, 0.25], ["Co", "6a", 0, 0, 0.25], ["Rh", "6b", 0, 0, 0], ["O", "36f", 0.0244, 0.1815, 0.3837]], "relaxed_in": "r²SCAN", "before_relaxation": {"source": "a calculated one from the Materials Project", "space_group": "R-3c", "cell": {"a": 9.195, "c": 10.974}, "sites": [["Ca", "18e", 0.3674, 0, 0.25], ["Co", "6a", 0, 0, 0.25], ["Rh", "6b", 0, 0, 0], ["O", "36f", 0.022, 0.1786, 0.3788]]}}, "notes_on_the_results": {"notes": ["Another state ties with parallel spins, which are shown by convention.", "In r²SCAN+U the crystal comes out antiferromagnetic instead.", "Through its 8 O, Ca shares faces with 4 Ca and 2 Rh, edges with 4 Ca and 3 Co, and corners with 4 Ca, 2 Co and 2 Rh. Through its 6 O, Co shares faces with 2 Rh, edges with 9 Ca, and corners with 6 Ca. Through its 6 O, Rh shares faces with 6 Ca and 2 Co, and corners with 6 Ca.", "The formation energy is relative to fcc Ca, ferromagnetic fcc Co (lower in r²SCAN than its usual form), fcc Rh and O₂ molecules.", "Another structure of this formula, one from the Materials Project in space group C2/c, is level with the crystal, and has nearly the same volume.", "The relaxed crystal is itself among the listed phases, one from the Materials Project, and the Materials Project or the COD lists a sample in its space group.", "The magnetic order is undecided, since the lowest states are too close to rank with confidence.", "A distortion to a lower symmetry strains the crystal by up to 0.5% and shifts atoms by up to 0.06 Å, which is averaged out in the structure that is given. Before that averaging, Co has 6 O (2 at 2.04, 2 at 2.15 and 2 at 2.16 Å).", "The band gap is indirect, from a point near k = (0, 0.44, 0.82) to a point near k = (0.1, 0.18, 1.04). Both edges of the gap belong to the minority spin. The least direct gap within one spin lies at a point near k = (0.17, 0.07, 0.97). Here k is in the reciprocal axes of the conventional cell.", "Without a U, the gap in r²SCAN of a compound with moments on an open d shell can be several times too narrow."]}, "run_times": {"relaxation_and_ground_state": ["r²SCAN single point, 7 runs (22 atoms, spin-polarised): from 31 s (108 k-points, light settings) to 2.2 min (500 k-points) on 4 vCPUs (Intel Xeon), summing to 8.9 min.", "r²SCAN single point, 3 runs (spin-polarised, light settings): from 17 s (22 atoms, 128 k-points) to 57 s (44 atoms, 4×4×4 k-mesh) on 16 vCPUs (AMD EPYC), summing to 1.9 min.", "r²SCAN relaxation (22 atoms, 175 k-points, spin-polarised, 8 steps): 5.3 min on 4 vCPUs (Intel Xeon 6975P-C).", "r²SCAN single point, 5 runs (light settings): from 14 s (22 atoms, 108 k-points) to 2.5 min (44 atoms, 54 k-points, spin-polarised) on 4 vCPUs, summing to 7.9 min.", "r²SCAN single point, 12 runs (spin-polarised): from 12 s to 2.0 min (both of those: 22 atoms, 108 k-points, light settings) on 16 vCPUs (AMD EPYC), summing to 7.6 min.", "r²SCAN single point (44 atoms, 72 k-points, spin-polarised): 4 s on one H100 GPU.", "r²SCAN relaxation, 3 runs (spin-polarised): from 46 s (22 atoms, 360 k-points, 2 steps) to 55 s (44 atoms, 72 k-points, 6 steps) on 16 vCPUs (AMD EPYC), summing to 2.5 min.", "r²SCAN single point with band energies, 3 runs (22 atoms, 360 k-points, spin-polarised): from 35 s (bands at 34 k-points) to 74 s (bands at 262 k-points) on 16 vCPUs (AMD EPYC), summing to 2.9 min.", "Together these used 5.4 vCPU-hours and 4 s of an H100."]}}